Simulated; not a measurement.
{"material": "amorphous SiO₂/largely crystalline HfO₂ with an oxide layer of 50% Ga and 50% Sc", "family": "dipole layers between amorphous silica and largely crystalline hafnia", "design": {"dopant": "Ga", "codopant": "Sc", "share": 50}, "added_cations_1e14_per_cm2": {"Ga": 3.63, "Sc": 3.63}, "method": "Learned potentials made this structure. NEP89 quenched the two films, and PET-MAD relaxed them, and then, with every mass set to 25 u, melted the middle of the stack at 5000 K, held it at 3200 K for 4.5 ps, cooled it to 1400 K in 9 ps and then to 100 K, and relaxed it. r²SCAN at 500 eV (PAW, Γ point, dipole correction) then relaxed it for up to 12 steps, towards 0.12 eV/Å. Atoms tagged 0 stayed where the potentials put them, and those tagged 2 moved as one body. The undoped stacks' and crystalline oxides' values were calculated beforehand in the DFT code, with the same PAW files. A threshold shift is the vacuum step of a blank, which is the same stack with a layer of HfO₂, less this stack's.", "check_against_measurements": "This method missed its check: for six elements, differences between mean shifts were 0.32 V off, where 0.25 was allowed and predicting no change gives 0.44. That supports a large change's direction, and not its size. The other quantities are unchecked. No measured shift was compared for Ga. Measured with Sc alone, in other stacks: −0.05 V for a whole film of its oxide, with fixed charge taken out (Adachi et al., ECS Transactions 11(4), 157, 2007).", "limits": "There is no silicon channel, gate metal or fixed charge, and the layer was put at the interface by hand. The potentials have no explicit long-range electrostatics. PET-MAD's energies favour large dipoles more than r²SCAN's do, so it probably exaggerates differences between layers. The slab's free faces can set its gap. The melt's height is fixed by an assumed volume for each oxide, which the added thickness mostly repeats.", "note": "This is one small glass. Its step scatters from glass to glass by 0.6 to 1.2 V, depending on the layer, so only the mean of many is a prediction. A state's shares are as the DFT code divides it among the atoms, and another division would give other shares.", "zero_of_the_shifts": "The blank only adds HfO₂ to HfO₂, which should shift nothing, yet its vacuum step lies 0.26 ± 0.05 V from that of the stack with no layer, for an unknown cause. So the zero of these shifts is unsure by about that much, and those from the blank were mostly more negative than the measured ones. This layer's mean shift is negative from the blank and positive from the stack with no layer, so the calculation doesn't show which way it moves a threshold.", "threshold_shift_of_all_cells_V": {"mean": -0.052, "standard_error": 0.061, "cells": 126, "mean_from_the_stack_with_no_layer": 0.207}, "r2SCAN": {"vacuum_step_hafnia_less_silica_eV": -2.566, "slab_gap_eV": 3.768, "highest_filled_state_shares": {"O": 0.94, "Si": 0.03, "Hf": 0.0, "Ga": 0.01, "Sc": 0.02}, "lowest_empty_state_shares": {"O": 0.39, "Si": 0.0, "Hf": 0.61, "Ga": 0.0, "Sc": 0.0}, "threshold_shift_V": 1.046, "largest_force_left_eV_per_angstrom": 0.051, "dopants": {"Ga": {"effective_coordination_number": 3.93, "oxygen_bond_angstrom": 1.84, "share_of_its_oxygens_on_Si": 0.6, "share_of_its_oxygens_on_Hf": 0.33}, "Sc": {"effective_coordination_number": 4.93, "oxygen_bond_angstrom": 2.098, "share_of_its_oxygens_on_Si": 0.53, "share_of_its_oxygens_on_Hf": 0.47}}, "Si_O_Si_bridges": 39, "oxygens_on_one_Si": 18, "O_O_bonds": 0}, "structure_from_the_learned_potentials": {"cell_angstrom": [10.5, 10.5, 29.0], "elements": "O Si O Si O O O Si O O Si Si O O Si Si O Si O Si O O O O O O Si O O Si Si O Si O O O O O O O O O Si O Si Si Si Si O O O O O O O O Si Si O O O O Si Si O O Si O O O O Si O O Hf O Hf O O O O O O O Hf Hf O Hf O O O O O O O O O O O Hf O Hf O O O Hf Hf O Hf O Hf O O O O Hf O O O O O Hf Hf Hf O Hf O Hf O O O O O Hf Hf O Hf Hf Hf O Hf O Hf O Ga Sc Ga Ga O O O Sc Ga O Sc O O O O O O O O Sc", "tags": "10011010111001110001011000111001110010000001100101111000100010110011111012112111111111122212211122222221211122212221212122211111222121122221112211111111111111111111", "positions_angstrom": [[6.218, 2.041, 12.294], [8.084, 5.656, 6.739], [2.458, 1.23, 7.936], [1.659, 3.208, 13.979], [4.268, 6.23, 10.053], [4.621, 7.228, 5.644], [2.248, 3.028, 10.054], [8.967, 0.831, 7.324], [5.841, 6.347, 12.174], [6.152, 8.535, 10.864], [2.28, 1.827, 11.173], [7.81, 8.662, 6.941], [7.625, 8.585, 8.574], [7.824, 7.791, 12.864], [4.576, 5.612, 11.477], [6.801, 9.435, 9.699], [8.011, 5.58, 8.368], [2.859, 3.557, 5.906], [8.404, 7.239, 6.412], [6.235, 7.91, 12.333], [5.014, 1.647, 7.382], [10.185, 7.04, 12.672], [7.616, 0.15, 10.38], [6.356, 9.006, 6.309], [0.539, 3.223, 8.104], [4.599, 8.04, 8.108], [5.163, 2.475, 11.184], [9.536, 4.33, 10.464], [9.007, 2.153, 12.663], [5.016, 5.669, 6.058], [3.93, 6.607, 8.534], [8.348, 6.572, 10.709], [1.242, 7.395, 9.39], [3.362, 5.995, 12.507], [9.648, 1.973, 6.375], [4.716, 5.544, 7.636], [0.131, 2.472, 17.779], [10.43, 6.488, 9.092], [6.643, 5.344, 5.974], [5.637, 10.237, 8.898], [2.336, 6.854, 8.292], [2.965, 3.714, 7.518], [6.07, 1.26, 8.529], [4.504, 6.296, 14.894], [3.252, 5.702, 14.13], [10.417, 3.417, 6.585], [4.815, 8.59, 6.578], [0.75, 9.258, 14.977], [9.85, 0.458, 8.618], [10.2, 8.015, 15.057], [1.319, 0.712, 10.541], [1.476, 2.439, 15.431], [1.797, 7.242, 10.884], [3.967, 4.629, 5.312], [7.546, 1.38, 7.882], [0.984, 8.976, 9.183], [1.398, 3.133, 16.932], [3.644, 0.997, 6.793], [3.87, 9.921, 6.363], [9.304, 4.615, 6.354], [3.856, 1.499, 11.308], [1.226, 3.705, 5.603], [9.119, 5.66, 9.591], [8.69, 6.533, 12.265], [8.76, 9.914, 6.536], [3.258, 1.998, 5.547], [0.2, 10.231, 9.836], [1.389, 9.068, 13.446], [5.837, 2.336, 9.718], [8.524, 5.176, 13.099], [1.783, 2.253, 12.672], [2.073, 2.758, 8.47], [8.711, 5.708, 16.069], [3.199, 9.112, 21.867], [9.138, 4.264, 17.271], [9.18, 4.911, 19.142], [1.447, 7.998, 22.152], [1.821, 6.478, 14.319], [1.384, 2.519, 20.127], [2.836, 2.892, 17.807], [9.812, 10.091, 18.529], [8.377, 7.546, 19.899], [7.905, 9.177, 16.118], [4.873, 2.588, 19.993], [3.069, 1.557, 19.55], [3.282, 6.482, 19.467], [1.676, 0.202, 19.156], [10.198, 0.085, 23.255], [8.446, 4.183, 23.681], [4.945, 4.182, 23.688], [1.429, 7.876, 20.054], [8.449, 1.377, 23.63], [1.449, 9.437, 23.679], [3.184, 8.188, 18.228], [8.408, 2.798, 16.062], [5.096, 7.747, 19.994], [10.196, 9.113, 21.866], [8.446, 9.435, 23.681], [4.947, 6.625, 23.631], [3.198, 5.332, 23.257], [10.194, 1.335, 21.67], [3.199, 0.082, 23.258], [1.444, 6.626, 23.624], [8.411, 2.02, 19.857], [1.443, 1.378, 23.628], [10.296, 1.352, 19.457], [10.439, 6.336, 19.612], [0.341, 4.13, 13.633], [6.697, 0.083, 23.257], [3.2, 3.863, 21.866], [8.445, 2.747, 22.155], [7.011, 9.912, 18.802], [6.693, 3.864, 21.868], [3.199, 1.336, 21.675], [4.948, 9.434, 23.684], [4.927, 3.925, 18.283], [6.692, 6.586, 21.675], [1.579, 9.468, 16.316], [6.695, 9.114, 21.865], [1.65, 5.387, 19.337], [10.197, 6.585, 21.671], [8.446, 7.998, 22.155], [6.696, 5.332, 23.259], [8.437, 8.672, 17.953], [4.152, 5.732, 17.659], [6.409, 9.76, 14.975], [4.895, 5.189, 19.941], [1.278, 8.975, 18.225], [1.45, 4.184, 23.681], [3.198, 6.586, 21.674], [4.95, 1.376, 23.633], [6.543, 7.47, 17.822], [8.448, 6.624, 23.625], [6.531, 1.186, 19.531], [6.639, 6.326, 19.569], [10.198, 3.861, 21.866], [4.947, 7.996, 22.156], [1.449, 2.747, 22.154], [10.198, 5.332, 23.254], [7.963, 10.359, 13.368], [5.057, 9.02, 18.25], [4.58, 0.159, 19.303], [4.946, 2.746, 22.158], [6.696, 1.338, 21.673], [6.553, 2.594, 16.121], [9.598, 9.194, 12.962], [1.598, 7.402, 12.637], [7.653, 1.031, 11.929], [4.755, 4.027, 11.439], [5.064, 9.568, 16.377], [10.28, 0.044, 14.607], [8.821, 1.372, 14.566], [9.52, 3.844, 12.233], [0.626, 4.581, 16.605], [5.709, 5.952, 16.363], [9.892, 9.694, 11.142], [2.983, 4.106, 14.263], [10.261, 7.568, 17.977], [5.525, 8.759, 13.473], [6.121, 2.153, 17.864], [5.41, 3.979, 16.153], [6.773, 4.837, 18.158], [6.677, 1.215, 15.001], [10.26, 6.015, 14.834]]}, "structure_after_r2SCAN": {"cell_angstrom": [10.5, 10.5, 29.0], "elements": "O Si O Si O O O Si O O Si Si O O Si Si O Si O Si O O O O O O Si O O Si Si O Si O O O O O O O O O Si O Si Si Si Si O O O O O O O O Si Si O O O O Si Si O O Si O O O O Si O O Hf O Hf O O O O O O O Hf Hf O Hf O O O O O O O O O O O Hf O Hf O O O Hf Hf O Hf O Hf O O O O Hf O O O O O Hf Hf Hf O Hf O Hf O O O O O Hf Hf O Hf Hf Hf O Hf O Hf O Ga Sc Ga Ga O O O Sc Ga O Sc O O O O O O O O Sc", "tags": "10011010111001110001011000111001110010000001100101111000100010110011111012112111111111122212211122222221211122212221212122211111222121122221112211111111111111111111", "positions_angstrom": [[6.167, 2.0, 12.302], [8.084, 5.656, 6.739], [2.458, 1.23, 7.936], [1.591, 3.184, 13.924], [4.233, 6.192, 10.046], [4.621, 7.228, 5.644], [2.251, 3.022, 10.052], [8.967, 0.831, 7.324], [5.8, 6.266, 12.133], [6.125, 8.467, 10.802], [2.27, 1.798, 11.141], [7.81, 8.662, 6.941], [7.625, 8.585, 8.574], [7.743, 7.727, 12.847], [4.519, 5.541, 11.456], [6.785, 9.413, 9.685], [8.011, 5.58, 8.368], [2.859, 3.557, 5.906], [8.404, 7.239, 6.412], [6.172, 7.835, 12.264], [5.014, 1.647, 7.382], [10.112, 6.979, 12.681], [7.611, 0.108, 10.378], [6.356, 9.006, 6.309], [0.539, 3.223, 8.104], [4.599, 8.04, 8.108], [5.128, 2.423, 11.173], [9.514, 4.316, 10.44], [8.955, 2.116, 12.639], [5.016, 5.669, 6.058], [3.93, 6.607, 8.534], [8.336, 6.566, 10.687], [1.239, 7.394, 9.381], [3.3, 5.916, 12.478], [9.648, 1.973, 6.375], [4.716, 5.544, 7.636], [-0.054, 2.394, 17.651], [10.43, 6.488, 9.092], [6.643, 5.344, 5.974], [5.637, 10.237, 8.898], [2.336, 6.854, 8.292], [2.965, 3.714, 7.518], [6.07, 1.26, 8.529], [4.439, 6.286, 14.826], [3.177, 5.663, 14.098], [10.417, 3.417, 6.585], [4.815, 8.59, 6.578], [0.682, 9.235, 14.918], [9.85, 0.458, 8.618], [10.144, 7.982, 15.048], [1.278, 0.714, 10.523], [1.335, 2.392, 15.346], [1.77, 7.214, 10.878], [3.967, 4.629, 5.312], [7.546, 1.38, 7.882], [0.984, 8.976, 9.183], [1.213, 3.083, 16.835], [3.644, 0.997, 6.793], [3.87, 9.921, 6.363], [9.304, 4.615, 6.354], [3.837, 1.422, 11.254], [1.226, 3.705, 5.603], [9.12, 5.656, 9.578], [8.622, 6.475, 12.247], [8.76, 9.914, 6.536], [3.258, 1.998, 5.547], [0.181, 10.217, 9.827], [1.326, 9.023, 13.41], [5.85, 2.325, 9.728], [8.442, 5.11, 13.061], [1.787, 2.23, 12.639], [2.073, 2.758, 8.47], [8.547, 5.676, 15.985], [3.011, 9.019, 21.724], [8.935, 4.214, 17.168], [8.993, 4.857, 19.045], [1.259, 7.905, 22.01], [1.752, 6.439, 14.292], [1.197, 2.444, 19.991], [2.65, 2.835, 17.7], [9.639, 10.027, 18.372], [8.193, 7.483, 19.778], [7.749, 9.08, 15.992], [4.694, 2.506, 19.858], [2.885, 1.484, 19.416], [3.121, 6.4, 19.313], [1.487, 0.121, 19.077], [10.01, -0.008, 23.113], [8.258, 4.09, 23.539], [4.757, 4.089, 23.546], [1.248, 7.8, 19.928], [8.261, 1.284, 23.488], [1.262, 9.344, 23.537], [3.008, 8.108, 18.108], [8.246, 2.753, 15.958], [4.92, 7.664, 19.86], [10.009, 9.02, 21.724], [8.258, 9.342, 23.539], [4.759, 6.532, 23.489], [3.011, 5.239, 23.115], [10.006, 1.242, 21.528], [3.011, -0.011, 23.116], [1.256, 6.534, 23.482], [8.225, 1.946, 19.715], [1.255, 1.285, 23.485], [10.114, 1.273, 19.318], [10.274, 6.27, 19.475], [0.297, 4.12, 13.557], [6.51, -0.01, 23.115], [3.012, 3.77, 21.724], [8.258, 2.654, 22.013], [6.832, 9.835, 18.664], [6.505, 3.771, 21.725], [3.011, 1.243, 21.533], [4.76, 9.34, 23.542], [4.754, 3.848, 18.136], [6.504, 6.493, 21.533], [1.506, 9.485, 16.255], [6.507, 9.021, 21.723], [1.478, 5.319, 19.204], [10.009, 6.492, 21.529], [8.258, 7.905, 22.013], [6.508, 5.239, 23.117], [8.269, 8.599, 17.824], [4.013, 5.661, 17.534], [6.266, 9.692, 14.856], [4.734, 5.096, 19.804], [1.104, 8.912, 18.112], [1.262, 4.092, 23.539], [3.01, 6.493, 21.531], [4.763, 1.283, 23.491], [6.382, 7.388, 17.699], [8.261, 6.531, 23.483], [6.343, 1.106, 19.381], [6.475, 6.246, 19.437], [10.01, 3.768, 21.724], [4.759, 7.903, 22.014], [1.261, 2.654, 22.011], [10.01, 5.24, 23.112], [7.879, 10.302, 13.317], [4.878, 8.943, 18.1], [4.393, 0.093, 19.124], [4.758, 2.652, 22.016], [6.508, 1.245, 21.531], [6.391, 2.537, 15.979], [9.518, 9.139, 12.92], [1.523, 7.361, 12.613], [7.604, 1.01, 11.897], [4.681, 3.957, 11.431], [4.909, 9.494, 16.243], [10.188, -0.003, 14.548], [8.714, 1.302, 14.515], [9.472, 3.804, 12.195], [0.444, 4.532, 16.524], [5.655, 5.88, 16.255], [9.872, 9.656, 11.122], [2.902, 4.074, 14.28], [10.099, 7.503, 17.858], [5.405, 8.69, 13.359], [5.958, 2.089, 17.724], [5.259, 3.922, 16.026], [6.628, 4.759, 18.022], [6.558, 1.13, 14.919], [10.178, 5.992, 14.794]]}, "run_times": ["melt and quench of 2 cells with the learned potential PET-MAD, 64 runs (164 atoms): 2,582 to 6,351 s each on 4 vCPUs (AMD EPYC, Intel Xeon).", "r²SCAN relaxation, 127 runs (164 atoms): 113 to 1,102 s each on 16 vCPUs (AMD EPYC, Intel Xeon).", "HSE06 single point, 4 runs (164 atoms): 692 to 893 s each on 16 vCPUs (AMD EPYC, Intel Xeon)."]}